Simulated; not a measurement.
{"formula": "HoPSeS3", "space_group": "P-1", "property": "band gap", "method": {"name": "HSE06, without phonons or spin–orbit coupling", "program": "our DFT code", "known_error": "In our tests on six semiconductors with 4f electrons in the core, HSE06's gap was narrower than the measured one, mostly an edge of absorption, by 0.35 eV on average and by up to 0.6."}, "notes": ["HSE06's band edges were sought on its k-mesh, at points where the ground state's bands lie at or near their edges, and where its own levels pointed to a narrower gap. So a place that symmetry doesn't fix is usually taken from those bands, and is only rough.", "Real 4f levels can lie within the gap, and absorb light below it.", "Coordinates of k are in the reciprocal axes of the conventional cell.", "The remaining notes are on the crystal's structure and ground state.", "Ho is calculated as trivalent, with its 4f electrons held in the core, so their moment and levels are left out. Its PAW file is pslibrary's, regenerated with an added f projector that was set by agreement with VASP."], "structure": {"cell": {"a": 6.425, "b": 6.538, "c": 7.001, "alpha": 87.18, "beta": 87.73, "gamma": 82.81}, "sites": [["Ho", "2i", 0.2065, 0.2074, 0.0607], ["P", "2i", 0.3015, 0.7584, 0.7994], ["Se", "2i", 0.4247, 0.2652, 0.3896], ["S", "2i", 0.0878, 0.0153, 0.7438], ["S", "2i", 0.1184, 0.5239, 0.774], ["S", "2i", 0.3848, 0.7744, 0.0803]], "relaxed_in": "r²SCAN+rVV10", "starting_structure": "a calculated one from the Open Quantum Materials Database"}, "values": {"band_gap_eV": 2.42, "gap_type": "indirect", "valence_top_at": "near k = (0.46, 0, 0.28)", "conduction_bottom_at": "near k = (0.08, 0.03, 0.3)", "least_direct_gap_eV": 2.52, "least_direct_gap_at": "near k = (0.15, −0.01, 0.42)"}, "ground_state": {"method": "r²SCAN+rVV10", "program": "our DFT code", "energy_above_hull_meV_per_atom": 7, "band_gap_eV": 1.82, "magnetic_order_without_4f_moments": "none"}, "run_times": {"this_property": ["Our DFT code, HSE06 single point with band energies (12 atoms, 36 k-points, bands at 8 k-points): 4.4 min on 16 vCPUs (Intel Xeon)."]}}